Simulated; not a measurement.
{"formula": "Sr2ScTeO6", "space_group": "R-3", "property": "magnetic ground state among collinear orders", "method": {"name": "r²SCAN", "program": "dft", "known_error": "On oxides and halides that come out as metals without a U in our tests, it told rightly whether a magnet has a net moment or is an antiferromagnet in 25 of 44, and gave moments to 32 of 38 that have no magnetic order. Its competing phases and elements may have used any of our builds. Put on one zero, their energies agreed within 0.13 meV per atom in nine of ten, but about one magnetic run in fifty ended in another state."}, "notes": ["The values leave out spin–orbit coupling."], "caution": "Some of these results are doubtful; see the notes after them.", "values": {"magnetic_order": "none", "kind_of_order_is_decided_in_this_method": false, "net_moment_μB_per_formula_unit": 0.0, "list_of_orders": [{"order": "parallel spins", "energy_meV_per_magnetic_atom": 0}, {"order": "no moments", "energy_meV_per_magnetic_atom": 1.3}]}, "structure": {"cell": {"a": 5.79, "c": 13.997}, "sites": [["Sr", "6c", 0, 0, 0.2504], ["Sc", "3a", 0, 0, 0], ["Te", "3b", 0, 0, 0.5], ["O", "18f", 0.0048, 0.441, 0.2493]], "relaxed_in": "r²SCAN", "starting_structure": "a calculated one from the Alexandria database"}, "ground_state": {"method": "r²SCAN", "program": "dft", "energy_above_hull_meV_per_atom": 115}, "notes_on_the_results": {"notes": ["By their coarse meshes of k-points, the list's energies can be several meV off.", "The magnetic order is undecided, since the lowest states are too close to rank with confidence. One of them has a net moment of 0.6 μB per formula unit, and the values are for another.", "This is the lowest state found from two collinear starts. The list's distances and energies, per Te or O atom, are from rougher runs with fewer k-points, on the structure relaxed from parallel spins. With the full k-points, and relaxed only where that promised a gain, this state lies 0.2 meV per Te or O atom below parallel spins. Relaxing this order promised next to no gain, so its structure is the one to which the parallel start relaxed.", "By the formula's charges, its Te has a partly filled s shell, so in the real crystal those ions may split into two valences and open a gap. In our tests BaBiO₃, SrBiO₃ and BiO₂ were metals with one Bi site, but had gaps in lower forms with two."]}}